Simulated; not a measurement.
{"series": "dissociative adsorption, as the face changes (reaction: B(CH₃)₃(g) → B(CH₃)₂* + CH₃*; crystal: Ge; cover of the other sites: H)", "what_changes": "the face", "about": "These values are gathered from the members' own records, and the series may have further members that aren't given here. A pair of members is compared in the methods that have both. The methods disagree on it if two put it in opposite orders, each by more than any stated margin, and it's otherwise too close to tell if one is within that margin. Signs are counted likewise. A percentage is null where the mean size is within the margin. Agreement between methods doesn't show that they're right.", "quantities": [{"quantity": "the barrier from the lowest earlier minimum on the surface to the saddle, in eV", "methods_and_checks": ["Plane-wave PAW DFT on slabs in the DFT code, with no zero-point terms. A learned potential proposed the structures, r²SCAN+rVV10 converged them, and any other method is a single point on those. This sort of step missed our check against measurements. Against 3 measured activation energies of hydrides' and HCl's sticking on Si(001) and Ge(001), with zero-point terms added and the lowest of our mechanisms for each, r²SCAN+rVV10 was off by 0.33 eV on average (98% of their mean size), and too low in each. On the same structures the error was 0.26 eV (77%) in HSE06-D3(BJ), 0.21 eV (62%) in rev-vdW-DF2, 0.19 eV (57%) in RPBE. An apparent activation energy of sticking is only a rough measure of the saddle's energy from the gas. RPBE has no dispersion term, so can put a state that dispersion binds, as it does a large adsorbed molecule, far too high. The methods' agreement is therefore also counted without it. A value “on a cluster” is a hybrid's on the slab, corrected to the named method on a cluster that is cut from it, and so isn't independent of that hybrid's."], "members": [{"member": "(001)-2×1, at the two atoms of one dimer (bare Ge and bare Ge)", "r²SCAN+rVV10": 0.35, "HSE06-D3(BJ)": 0.43, "rev-vdW-DF2": 0.51, "RPBE": 0.62, "ωB97M-V on a cluster": 0.51}, {"member": "(110), at two bonded surface atoms (bare Ge and bare Ge)", "r²SCAN+rVV10": 0.69, "HSE06-D3(BJ)": 0.76, "rev-vdW-DF2": 0.86, "RPBE": 1.21, "ωB97M-V on a cluster": 0.86}], "agreement": {"margin": 0.03, "all methods but RPBE and ωB97M-V on a cluster": {"on_each_member's_sign": {"agree": 2, "disagree": 0}, "on_each_pair's_order": {"agree": 1, "disagree": 0}}, "all methods": {"on_each_member's_sign": {"agree": 2, "disagree": 0}, "on_each_pair's_order": {"agree": 1, "disagree": 0}}, "HSE06-D3(BJ) against r²SCAN+rVV10": {"on_each_member's_sign": {"agree": 2, "disagree": 0}, "on_each_pair's_order": {"agree": 1, "disagree": 0}, "mean_difference": 0.075, "mean_absolute_difference_as_percent_of_the_mean_size": 14.4, "mean_absolute_difference_in_changes_between_members_as_percent_of_their_mean_size": 2.9}, "rev-vdW-DF2 against r²SCAN+rVV10": {"on_each_member's_sign": {"agree": 2, "disagree": 0}, "on_each_pair's_order": {"agree": 1, "disagree": 0}, "mean_difference": 0.165, "mean_absolute_difference_as_percent_of_the_mean_size": 31.7, "mean_absolute_difference_in_changes_between_members_as_percent_of_their_mean_size": 2.9}, "RPBE against r²SCAN+rVV10": {"on_each_member's_sign": {"agree": 2, "disagree": 0}, "on_each_pair's_order": {"agree": 1, "disagree": 0}, "mean_difference": 0.395, "mean_absolute_difference_as_percent_of_the_mean_size": 76.0, "mean_absolute_difference_in_changes_between_members_as_percent_of_their_mean_size": 73.5}, "ωB97M-V on a cluster against r²SCAN+rVV10": {"on_each_member's_sign": {"agree": 2, "disagree": 0}, "on_each_pair's_order": {"agree": 1, "disagree": 0}, "mean_difference": 0.165, "mean_absolute_difference_as_percent_of_the_mean_size": 31.7, "mean_absolute_difference_in_changes_between_members_as_percent_of_their_mean_size": 2.9}}}, {"quantity": "the largest rise on the whole way from the reactants to the products, any desorption included, in eV", "methods_and_checks": ["Plane-wave PAW DFT on slabs in the DFT code, with no zero-point terms. A learned potential proposed the structures, r²SCAN+rVV10 converged them, and any other method is a single point on those. This sort of step missed our check against measurements. Against 3 measured activation energies of hydrides' and HCl's sticking on Si(001) and Ge(001), with zero-point terms added and the lowest of our mechanisms for each, r²SCAN+rVV10 was off by 0.33 eV on average (98% of their mean size), and too low in each. On the same structures the error was 0.26 eV (77%) in HSE06-D3(BJ), 0.21 eV (62%) in rev-vdW-DF2, 0.19 eV (57%) in RPBE. An apparent activation energy of sticking is only a rough measure of the saddle's energy from the gas. RPBE has no dispersion term, so can put a state that dispersion binds, as it does a large adsorbed molecule, far too high. The methods' agreement is therefore also counted without it. A value “on a cluster” is a hybrid's on the slab, corrected to the named method on a cluster that is cut from it, and so isn't independent of that hybrid's."], "members": [{"member": "(001)-2×1, at the two atoms of one dimer (bare Ge and bare Ge)", "r²SCAN+rVV10": 0.35, "HSE06-D3(BJ)": 0.43, "rev-vdW-DF2": 0.51, "RPBE": 0.97, "ωB97M-V on a cluster": 0.51}, {"member": "(110), at two bonded surface atoms (bare Ge and bare Ge)", "r²SCAN+rVV10": 0.69, "HSE06-D3(BJ)": 0.76, "rev-vdW-DF2": 0.86, "RPBE": 1.46, "ωB97M-V on a cluster": 0.86}], "agreement": {"margin": 0.03, "all methods but RPBE and ωB97M-V on a cluster": {"on_each_member's_sign": {"agree": 2, "disagree": 0}, "on_each_pair's_order": {"agree": 1, "disagree": 0}}, "all methods": {"on_each_member's_sign": {"agree": 2, "disagree": 0}, "on_each_pair's_order": {"agree": 1, "disagree": 0}}, "HSE06-D3(BJ) against r²SCAN+rVV10": {"on_each_member's_sign": {"agree": 2, "disagree": 0}, "on_each_pair's_order": {"agree": 1, "disagree": 0}, "mean_difference": 0.075, "mean_absolute_difference_as_percent_of_the_mean_size": 14.4, "mean_absolute_difference_in_changes_between_members_as_percent_of_their_mean_size": 2.9}, "rev-vdW-DF2 against r²SCAN+rVV10": {"on_each_member's_sign": {"agree": 2, "disagree": 0}, "on_each_pair's_order": {"agree": 1, "disagree": 0}, "mean_difference": 0.165, "mean_absolute_difference_as_percent_of_the_mean_size": 31.7, "mean_absolute_difference_in_changes_between_members_as_percent_of_their_mean_size": 2.9}, "RPBE against r²SCAN+rVV10": {"on_each_member's_sign": {"agree": 2, "disagree": 0}, "on_each_pair's_order": {"agree": 1, "disagree": 0}, "mean_difference": 0.695, "mean_absolute_difference_as_percent_of_the_mean_size": 133.7, "mean_absolute_difference_in_changes_between_members_as_percent_of_their_mean_size": 44.1}, "ωB97M-V on a cluster against r²SCAN+rVV10": {"on_each_member's_sign": {"agree": 2, "disagree": 0}, "on_each_pair's_order": {"agree": 1, "disagree": 0}, "mean_difference": 0.165, "mean_absolute_difference_as_percent_of_the_mean_size": 31.7, "mean_absolute_difference_in_changes_between_members_as_percent_of_their_mean_size": 2.9}}}, {"quantity": "the saddle's energy from the gas, in eV", "methods_and_checks": ["Plane-wave PAW DFT on slabs in the DFT code, with no zero-point terms. A learned potential proposed the structures, r²SCAN+rVV10 converged them, and any other method is a single point on those. This sort of step missed our check against measurements. Against 3 measured activation energies of hydrides' and HCl's sticking on Si(001) and Ge(001), with zero-point terms added and the lowest of our mechanisms for each, r²SCAN+rVV10 was off by 0.33 eV on average (98% of their mean size), and too low in each. On the same structures the error was 0.26 eV (77%) in HSE06-D3(BJ), 0.21 eV (62%) in rev-vdW-DF2, 0.19 eV (57%) in RPBE. An apparent activation energy of sticking is only a rough measure of the saddle's energy from the gas. RPBE has no dispersion term, so can put a state that dispersion binds, as it does a large adsorbed molecule, far too high. The methods' agreement is therefore also counted without it. A value “on a cluster” is a hybrid's on the slab, corrected to the named method on a cluster that is cut from it, and so isn't independent of that hybrid's."], "members": [{"member": "(001)-2×1, at the two atoms of one dimer (bare Ge and bare Ge)", "r²SCAN+rVV10": -0.06, "HSE06-D3(BJ)": -0.08, "rev-vdW-DF2": 0.14, "RPBE": 0.97, "ωB97M-V on a cluster": 0.01}, {"member": "(110), at two bonded surface atoms (bare Ge and bare Ge)", "r²SCAN+rVV10": 0.33, "HSE06-D3(BJ)": 0.3, "rev-vdW-DF2": 0.53, "RPBE": 1.46, "ωB97M-V on a cluster": 0.41}], "agreement": {"margin": 0.03, "all methods but RPBE and ωB97M-V on a cluster": {"on_each_member's_sign": {"agree": 1, "disagree": 1}, "on_each_pair's_order": {"agree": 1, "disagree": 0}}, "all methods": {"on_each_member's_sign": {"agree": 1, "disagree": 1}, "on_each_pair's_order": {"agree": 1, "disagree": 0}}, "HSE06-D3(BJ) against r²SCAN+rVV10": {"on_each_member's_sign": {"agree": 2, "disagree": 0}, "on_each_pair's_order": {"agree": 1, "disagree": 0}, "mean_difference": -0.025, "mean_absolute_difference_as_percent_of_the_mean_size": 12.8, "mean_absolute_difference_in_changes_between_members_as_percent_of_their_mean_size": 2.6}, "rev-vdW-DF2 against r²SCAN+rVV10": {"on_each_member's_sign": {"agree": 1, "disagree": 1}, "on_each_pair's_order": {"agree": 1, "disagree": 0}, "mean_difference": 0.2, "mean_absolute_difference_as_percent_of_the_mean_size": 102.6, "mean_absolute_difference_in_changes_between_members_as_percent_of_their_mean_size": 0.0}, "RPBE against r²SCAN+rVV10": {"on_each_member's_sign": {"agree": 1, "disagree": 1}, "on_each_pair's_order": {"agree": 1, "disagree": 0}, "mean_difference": 1.08, "mean_absolute_difference_as_percent_of_the_mean_size": 553.8, "mean_absolute_difference_in_changes_between_members_as_percent_of_their_mean_size": 25.6}, "ωB97M-V on a cluster against r²SCAN+rVV10": {"on_each_member's_sign": {"agree": 1, "disagree": 0, "too_close_to_tell": 1}, "on_each_pair's_order": {"agree": 1, "disagree": 0}, "mean_difference": 0.075, "mean_absolute_difference_as_percent_of_the_mean_size": 38.5, "mean_absolute_difference_in_changes_between_members_as_percent_of_their_mean_size": 2.6}}}, {"quantity": "the adsorption energy, in eV", "methods_and_checks": ["Plane-wave PAW DFT on slabs in the DFT code, with no zero-point terms. A learned potential proposed the structures, r²SCAN+rVV10 converged them, and any other method is a single point on those. This sort of step missed our check against measurements. Against 3 measured activation energies of hydrides' and HCl's sticking on Si(001) and Ge(001), with zero-point terms added and the lowest of our mechanisms for each, r²SCAN+rVV10 was off by 0.33 eV on average (98% of their mean size), and too low in each. On the same structures the error was 0.26 eV (77%) in HSE06-D3(BJ), 0.21 eV (62%) in rev-vdW-DF2, 0.19 eV (57%) in RPBE. An apparent activation energy of sticking is only a rough measure of the saddle's energy from the gas. RPBE has no dispersion term, so can put a state that dispersion binds, as it does a large adsorbed molecule, far too high. The methods' agreement is therefore also counted without it. A value “on a cluster” is a hybrid's on the slab, corrected to the named method on a cluster that is cut from it, and so isn't independent of that hybrid's."], "members": [{"member": "(001)-2×1, at the two atoms of one dimer (bare Ge and bare Ge)", "r²SCAN+rVV10": -0.41, "HSE06-D3(BJ)": -0.5, "rev-vdW-DF2": -0.37, "RPBE": 0.35, "ωB97M-V on a cluster": -0.5}, {"member": "(110), at two bonded surface atoms (bare Ge and bare Ge)", "r²SCAN+rVV10": -0.36, "HSE06-D3(BJ)": -0.46, "rev-vdW-DF2": -0.33, "RPBE": 0.25, "ωB97M-V on a cluster": -0.44}], "agreement": {"margin": 0.03, "all methods but RPBE and ωB97M-V on a cluster": {"on_each_member's_sign": {"agree": 2, "disagree": 0}, "on_each_pair's_order": {"agree": 1, "disagree": 0}}, "all methods": {"on_each_member's_sign": {"agree": 0, "disagree": 2}, "on_each_pair's_order": {"agree": 0, "disagree": 1}}, "HSE06-D3(BJ) against r²SCAN+rVV10": {"on_each_member's_sign": {"agree": 2, "disagree": 0}, "on_each_pair's_order": {"agree": 1, "disagree": 0}, "mean_difference": -0.095, "mean_absolute_difference_as_percent_of_the_mean_size": 24.7, "mean_absolute_difference_in_changes_between_members_as_percent_of_their_mean_size": 20.0}, "rev-vdW-DF2 against r²SCAN+rVV10": {"on_each_member's_sign": {"agree": 2, "disagree": 0}, "on_each_pair's_order": {"agree": 1, "disagree": 0}, "mean_difference": 0.035, "mean_absolute_difference_as_percent_of_the_mean_size": 9.1, "mean_absolute_difference_in_changes_between_members_as_percent_of_their_mean_size": 20.0}, "RPBE against r²SCAN+rVV10": {"on_each_member's_sign": {"agree": 0, "disagree": 2}, "on_each_pair's_order": {"agree": 0, "disagree": 1}, "mean_difference": 0.685, "mean_absolute_difference_as_percent_of_the_mean_size": 177.9, "mean_absolute_difference_in_changes_between_members_as_percent_of_their_mean_size": 300.0}, "ωB97M-V on a cluster against r²SCAN+rVV10": {"on_each_member's_sign": {"agree": 2, "disagree": 0}, "on_each_pair's_order": {"agree": 1, "disagree": 0}, "mean_difference": -0.085, "mean_absolute_difference_as_percent_of_the_mean_size": 22.1, "mean_absolute_difference_in_changes_between_members_as_percent_of_their_mean_size": 20.0}}}, {"quantity": "the reaction energy, in eV", "methods_and_checks": ["Plane-wave PAW DFT on slabs in the DFT code, with no zero-point terms. A learned potential proposed the structures, r²SCAN+rVV10 converged them, and any other method is a single point on those. This sort of step missed our check against measurements. Against 3 measured activation energies of hydrides' and HCl's sticking on Si(001) and Ge(001), with zero-point terms added and the lowest of our mechanisms for each, r²SCAN+rVV10 was off by 0.33 eV on average (98% of their mean size), and too low in each. On the same structures the error was 0.26 eV (77%) in HSE06-D3(BJ), 0.21 eV (62%) in rev-vdW-DF2, 0.19 eV (57%) in RPBE. An apparent activation energy of sticking is only a rough measure of the saddle's energy from the gas. RPBE has no dispersion term, so can put a state that dispersion binds, as it does a large adsorbed molecule, far too high. The methods' agreement is therefore also counted without it. A value “on a cluster” is a hybrid's on the slab, corrected to the named method on a cluster that is cut from it, and so isn't independent of that hybrid's."], "members": [{"member": "(001)-2×1, at the two atoms of one dimer (bare Ge and bare Ge)", "r²SCAN+rVV10": -1.39, "HSE06-D3(BJ)": -1.46, "rev-vdW-DF2": -1.02, "RPBE": -0.43, "ωB97M-V on a cluster": -1.47}, {"member": "(110), at two bonded surface atoms (bare Ge and bare Ge)", "r²SCAN+rVV10": -1.18, "HSE06-D3(BJ)": -1.29, "rev-vdW-DF2": -0.77, "RPBE": 0.01, "ωB97M-V on a cluster": -1.28}], "agreement": {"margin": 0.03, "all methods but RPBE and ωB97M-V on a cluster": {"on_each_member's_sign": {"agree": 2, "disagree": 0}, "on_each_pair's_order": {"agree": 1, "disagree": 0}}, "all methods": {"on_each_member's_sign": {"agree": 1, "disagree": 0, "too_close_to_tell": 1}, "on_each_pair's_order": {"agree": 1, "disagree": 0}}, "HSE06-D3(BJ) against r²SCAN+rVV10": {"on_each_member's_sign": {"agree": 2, "disagree": 0}, "on_each_pair's_order": {"agree": 1, "disagree": 0}, "mean_difference": -0.09, "mean_absolute_difference_as_percent_of_the_mean_size": 7.0, "mean_absolute_difference_in_changes_between_members_as_percent_of_their_mean_size": 19.0}, "rev-vdW-DF2 against r²SCAN+rVV10": {"on_each_member's_sign": {"agree": 2, "disagree": 0}, "on_each_pair's_order": {"agree": 1, "disagree": 0}, "mean_difference": 0.39, "mean_absolute_difference_as_percent_of_the_mean_size": 30.4, "mean_absolute_difference_in_changes_between_members_as_percent_of_their_mean_size": 19.0}, "RPBE against r²SCAN+rVV10": {"on_each_member's_sign": {"agree": 1, "disagree": 0, "too_close_to_tell": 1}, "on_each_pair's_order": {"agree": 1, "disagree": 0}, "mean_difference": 1.07, "mean_absolute_difference_as_percent_of_the_mean_size": 83.7, "mean_absolute_difference_in_changes_between_members_as_percent_of_their_mean_size": 109.5}, "ωB97M-V on a cluster against r²SCAN+rVV10": {"on_each_member's_sign": {"agree": 2, "disagree": 0}, "on_each_pair's_order": {"agree": 1, "disagree": 0}, "mean_difference": -0.09, "mean_absolute_difference_as_percent_of_the_mean_size": 7.0, "mean_absolute_difference_in_changes_between_members_as_percent_of_their_mean_size": 9.5}}}]}